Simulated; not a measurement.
{"formula": "Sr2FeO3Br", "space_group": "P4/nmm", "property": "altermagnetism and spin splitting", "method": {"name": "r²SCAN+U+rVV10 (U = 2.5 eV on Fe)", "program": "dft", "known_error": "Its classing of a given order agreed with a second analysis for all 137 antiferromagnets in our tests, so it is as sure as the calculated order and structure."}, "notes": ["In the calculated order, spins are opposed in all of the Fe–Fe pairs at 3.93 Å and in none at 5.56 Å. The real crystal's pattern can be another.", "The remaining notes are on the crystal's structure and ground state.", "In our tests on oxides, the gap in r²SCAN with a U missed measured ones by 0.5 eV on average, and was about as often too wide as too narrow.", "r²SCAN+U+rVV10 can choose the wrong magnetic order, or give one to a crystal that really has none."], "values": {"is_altermagnet": false, "largest_spin_moment_within_a_sphere_μB": 3.76}, "structure": {"origin_choice": 2, "cell": {"a": 3.929, "c": 15.15}, "sites": [["Sr", "2c", 0.25, 0.25, 0.0905], ["Sr", "2c", 0.25, 0.25, 0.3234], ["Fe", "2c", 0.25, 0.25, 0.8048], ["O", "2c", 0.25, 0.25, 0.9299], ["O", "4f", 0.75, 0.25, 0.2168], ["Br", "2c", 0.25, 0.25, 0.5848]], "relaxed_in": "r²SCAN+U+rVV10 (U = 2.5 eV on Fe)", "starting_structure": "a measured one from the Crystallography Open Database"}, "ground_state": {"method": "r²SCAN+U+rVV10", "program": "dft", "energy_above_hull_meV_per_atom": 0, "magnetic_order": "antiferromagnetic"}, "notes_on_the_results": {"notes": ["It isn't an altermagnet, since a translation takes one spin's atoms to the other's, which makes the two spins' bands the same at every k-point. None of the orders that were searched is one."]}}